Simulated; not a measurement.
{"formula": "ErMnSn2", "space_group": "Pbam", "property": "Bader charges", "method": {"name": "r²SCAN, with Bader's analysis of the density", "program": "our DFT code", "known_error": "In our tests on ten compounds of lanthanides with 4f in the core, our DFT code's charge on the lanthanide was 0.03 to 0.08 e higher than VASP's, and no other element's differed by more."}, "notes": ["Sites are numbered by element in the order of the structure's list, and are given only where an element's atoms differ by 0.05 e or more.", "A Bader charge is not an oxidation state: in a salt it's usually smaller, and in an alloy it also counts how the atoms share the space.", "Our own script averages the atoms' charges, and gives any maximum of the density on a bond between two like atoms of a non-metal or metalloid to those atoms.", "Electrons between the atoms, as in an electride, count as an atom's unless the density has a maximum there.", "The values leave out spin–orbit coupling.", "The remaining notes are on the crystal's structure and ground state.", "Er is calculated as trivalent, with its 4f electrons held in the core, so their moment and levels are left out. Its PAW file is pslibrary's, regenerated with an added f projector that was set by agreement with VASP.", "The ground state's values with spin–orbit coupling are our DFT code's without it, plus the changes that VASP finds in r²SCAN, since our DFT code can't add it with our PAW files that hold 4f electrons in the core.", "r²SCAN can give a metal moments that are too large, or that the real one lacks, and can choose the wrong order."], "caution": "The crystal's structure or ground state is in some doubt; see the notes after the results.", "values": {"mean_charges_e": {"Er": 1.47, "Mn": 0.36, "Sn": -0.91}, "charges_of_unlike_sites_e": {"Sn1": -1.31, "Sn2": -1.28, "Sn3": -0.78, "Sn4": -0.59, "Sn5": -0.77}, "mean_basin_volumes_Å3": {"Er": 17.6, "Mn": 15.1, "Sn": 28.8}}, "structure": {"cell": {"a": 10.526, "b": 11.593, "c": 8.887}, "sites": [["Er", "4g", 0.1645, 0.1799, 0], ["Er", "8i", 0.1699, 0.4522, 0.2466], ["Mn", "4e", 0, 0, 0.2432], ["Mn", "8i", 0.0844, 0.7541, 0.2477], ["Sn", "4g", 0.0406, 0.6192, 0], ["Sn", "4g", 0.1325, 0.9, 0], ["Sn", "4h", 0.0352, 0.6213, 0.5], ["Sn", "4h", 0.1245, 0.905, 0.5], ["Sn", "8i", 0.1688, 0.1805, 0.3387]], "relaxed_in": "r²SCAN", "starting_structure": "a calculated one from the Materials Project"}, "ground_state": {"method": "r²SCAN", "program": "our DFT code", "energy_above_hull_meV_per_atom": 0, "magnetic_order_without_4f_moments": "ferromagnetic", "kind_of_order_is_decided_in_this_method": false}, "notes_on_the_results": {"notes": ["The remaining notes are on the crystal's structure and ground state.", "The magnetic order is undecided, since the lowest states are too close to rank with confidence."]}, "run_times": {"this_property": ["Our DFT code, r²SCAN single point with Bader charges (48 atoms, 128 k-points, spin-polarised): 14 min on 16 vCPUs (Intel Xeon)."]}}